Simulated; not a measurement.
{"formula": "RbMgH3", "space_group": "P6_3/mmc", "property": "elastic stiffness", "method": {"name": "r²SCAN, from the stresses under strains of about 1% with the atoms relaxed, at 0 K", "program": "dft", "known_error": "In our tests of r²SCAN on semiconductors and insulators without moments, the bulk modulus was typically 6% from the measured one (167 crystals), and the shear modulus 4%, mostly too high (57)."}, "notes": ["The constants are the independent ones, in Voigt's notation, with x along a and y in the plane of a and b.", "The first three moduli are a polycrystal's, as Hill's means of Reuss's and Voigt's bounds, and they give the sound speeds and the Debye temperature. The hydrostatic bulk modulus is a single crystal's, in the limit of zero pressure. The minimum conductivity is Cahill's estimate of what vibrations alone would carry in the same solid fully disordered, at high temperature, and isn't the crystal's.", "An elastically stable crystal can still have unstable vibrations.", "The remaining notes are on the crystal's structure and ground state.", "The gap in r²SCAN is typically 20 to 30% too narrow, by our tests."], "values": {"bulk_modulus_GPa": 32.0, "shear_modulus_GPa": 27.7, "young_modulus_GPa": 64.4, "poisson_ratio": 0.16, "elastically_stable": true, "elastic_constants_GPa": {"C11": 70.2, "C12": 16.1, "C13": 8.0, "C33": 83.4, "C44": 24.5}, "density_g_per_cm3": 2.63, "hydrostatic_bulk_modulus_GPa": 32.0, "bulk_modulus_bounds_GPa": [32.0, 32.0], "shear_modulus_bounds_GPa": [27.3, 28.0], "universal_anisotropy_index": 0.12, "bulk_over_shear_modulus": 1.16, "young_moduli_along_x_y_z_GPa": [66.0, 66.0, 81.9], "linear_compressibilities_along_x_y_z_per_TPa": [10.7, 10.7, 9.94], "longitudinal_sound_speed_km_per_s": 5.12, "transverse_sound_speed_km_per_s": 3.25, "mean_sound_speed_km_per_s": 3.57, "debye_temperature_K": 438, "minimum_lattice_thermal_conductivity_W_per_m_K": 1.1}, "structure": {"cell": {"a": 5.885, "c": 14.271}, "sites": [["Rb", "2b", 0, 0, 0.25], ["Rb", "4f", "1/3", "2/3", 0.0956], ["Mg", "2a", 0, 0, 0], ["Mg", "4f", "1/3", "2/3", 0.654], ["H", "6h", 0.5239, 0.0478, 0.25], ["H", "12k", 0.166, 0.332, 0.5798]], "relaxed_in": "r²SCAN", "starting_structure": "a calculated one from the Materials Project"}, "ground_state": {"method": "r²SCAN", "program": "dft", "energy_above_hull_meV_per_atom": 0, "magnetic_order": "none"}, "run_times": {"this_property": ["r²SCAN relaxation in a fixed cell for the elastic constants, 4 runs (30 atoms, 50 k-points): from 10 s to 14 s (both of those: 3 steps) on 16 vCPUs, summing to 48 s."]}}